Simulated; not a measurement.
{"formula": "CePt2Ge2", "space_group": "P4/nmm", "property": "electric field gradients and quadrupole couplings", "method": {"name": "r²SCAN", "program": "dft", "known_error": "In our tests on 74 crystals, none a known magnet or with a U, 83 quadrupole couplings lay typically 10% from the measured ones, but small ones can be far off, and in four salts with nearly degenerate d orbitals Fe's Mössbauer splittings were mostly 1.6 to 3 times too large."}, "notes": ["Spin–orbit coupling is left out, which can move the gradients at and beside Ce and Pt. In our tests it moved some heavy elements' by next to nothing, and Bi's in Bi₂Se₃ by over half.", "The gradients are those of the magnetic state, whose order, uneven filling of the orbitals or slight distortion can give a site a gradient or an asymmetry that the structure's symmetry forbids.", "The remaining notes are on the crystal's structure and ground state.", "A real form can lie above another if it is made at high pressure or temperature. DFT can also misrank two forms, as r²SCAN puts rutile above anatase, and hcp Co above bcc.", "r²SCAN leaves the 4f electron of trivalent Ce at the Fermi level, which can make an insulator a metal. A partly filled 4f shell has several states in r²SCAN, and a calculation can end in one that is up to 0.1 eV per atom above the lowest.", "r²SCAN can give a metal moments that are too large, or that the real one lacks, and can choose the wrong order."], "caution": "Some of these results are doubtful; see the notes after them.", "structure": {"origin_choice": 2, "cell": {"a": 4.399, "c": 9.873}, "sites": [["Ce", "2c", 0.25, 0.25, 0.2548], ["Pt", "2a", 0.75, 0.25, 0], ["Pt", "2c", 0.25, 0.25, 0.6215], ["Ge", "2b", 0.75, 0.25, 0.5], ["Ge", "2c", 0.25, 0.25, 0.8713]], "relaxed_in": "r²SCAN", "starting_structure": "a calculated one from the Materials Project"}, "values": {"sites": null}, "ground_state": {"method": "r²SCAN", "program": "dft", "energy_above_hull_meV_per_atom": 11, "magnetic_order": "antiferromagnetic"}, "notes_on_the_results": {"notes": ["The gradients are for atoms at rest. Vzz is the tensor's principal value of largest size, in 10²¹ V/m², and η its asymmetry. A site's number counts its element's sites in the structure's order. None is given as a value, since a gradient at Pt didn't settle.", "The gradient at Pt1 didn't settle, since its Vzz of about −0.43 changes by 0.17 on a coarser mesh of k-points.", "At Pt2, Vzz = −1.61 along c (towards a neighbouring Ge) and η = 0.06. A coarser mesh of k-points changes it by 16%.", "By Löwdin's projections, Pt2's d orbitals hold 8.91 electrons, and dxy + dx²−y² − (dxz + dyz)/2 − dz² is −0.07, with z along the axis of Vzz. These counts move charge from anions to cations, so they compare only between sites with like neighbours, and to about 0.03 electron. A positive imbalance makes Vzz more positive, but uneven p orbitals, which aren't counted, often outweigh it.", "Vzz at other sites: Ce +2.20, Ge1 −6.79, Ge2 −1.19. Vzz at Ce is unsure, since the f shell may be partly filled, and this calculation can't be relied on for which of its orbitals are filled.", "At another element's site that isn't called unsure, a coarser mesh of k-points may change the gradient by up to a quarter, or by 0.04 × 10²¹ V/m² where it is small.", "The remaining notes are on the crystal's structure and ground state.", "The crystal lies 11 meV per atom above another structure of this formula, one built by analogy with a form of LaPt₂Ge₂, in space group P2_1/c.", "Spin–orbit coupling takes the ground state's density of states at the Fermi level from 0.59 to 0.19 per eV per atom. So large a change may come from a sharp peak, and is then unreliable."]}, "run_times": {"this_property": ["r²SCAN single point with electric field gradients, 2 runs (20 atoms, spin-polarised, 800 eV cutoff): 4.2 min (240 k-points) and 10 min (480 k-points) on 16 vCPUs (AMD EPYC).", "r²SCAN single point (20 atoms, 256 k-points, spin-polarised): 2.5 min on 16 vCPUs (AMD EPYC).", "Together these used 4.5 vCPU-hours."]}}